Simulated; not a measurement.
{"series": "GaN with 8 X on cation sites and 8 Hf on cation sites, in a cell of 48 formula units, stress-free", "what_changes": "the element X", "about": "These values are gathered from the members' own records, and the series may have further members that aren't given here. A pair of members is compared in the methods that have both. The methods disagree on it if two put it in opposite orders, each by more than any stated margin, and it's otherwise too close to tell if one is within that margin. Signs are counted likewise. A percentage is null where the mean size is within the margin. Agreement between methods doesn't show that they're right.", "quantities": [{"quantity": "the rock salt phase's energy over the wurtzite phase's, in meV per formula unit", "methods_and_checks": ["DFT, from structures that the learned potential PET-MAD proposed. Each semilocal functional has its own relaxations, and any other method is a single point on those of r²SCAN+rVV10. Rock salt's cations are always quasi-random. The nearest checks against measurements follow, for r²SCAN+rVV10. The dopant's share past which rock salt is lower than wurtzite, against where it first appears in films: 33% off on 4 values (mark 25%). This missed our marks. It's 49% against 35 to 40% in AlScN, 37% against 58% in ZnMgO, and 19% against 30% in AlCrN."], "members": [{"member": "Mg", "r²SCAN+rVV10": 394.3, "r²SCAN": 449.5, "PBEsol": 370.4, "LDA": 369.4, "HSE06": 448.2}, {"member": "Ca", "note": "Its own record lists a doubt. In r²SCAN, the rock salt phase distorted past our own limit of 0.40 Å rms.", "r²SCAN+rVV10": 352.8, "PBEsol": 334.1, "LDA": 335.3, "HSE06": 395.6}, {"member": "Zn", "r²SCAN+rVV10": 519.2, "r²SCAN": 575.6, "PBEsol": 499.6, "LDA": 508.1, "HSE06": 573.3}, {"member": "Be", "note": "Its own record lists a doubt. In r²SCAN, the rock salt phase distorted past our own limit of 0.40 Å rms.", "r²SCAN+rVV10": 554.1, "PBEsol": 525.2, "LDA": 534.4, "HSE06": 586.1}, {"member": "Sr", "note": "No value, as the wurtzite phase had 1 of its 24 columns turn over."}], "agreement": {"margin": 2.0, "all methods": {"on_each_member's_sign": {"agree": 4, "disagree": 0}, "on_each_pair's_order": {"agree": 6, "disagree": 0}}, "PBEsol against r²SCAN+rVV10": {"on_each_member's_sign": {"agree": 4, "disagree": 0}, "on_each_pair's_order": {"agree": 6, "disagree": 0}, "mean_difference": -22.8, "mean_absolute_difference_as_percent_of_the_mean_size": 5.0, "mean_absolute_difference_in_changes_between_members_as_percent_of_their_mean_size": 4.8}, "LDA against r²SCAN+rVV10": {"on_each_member's_sign": {"agree": 4, "disagree": 0}, "on_each_pair's_order": {"agree": 6, "disagree": 0}, "mean_difference": -18.3, "mean_absolute_difference_as_percent_of_the_mean_size": 4.0, "mean_absolute_difference_in_changes_between_members_as_percent_of_their_mean_size": 6.0}, "HSE06 against r²SCAN+rVV10": {"on_each_member's_sign": {"agree": 4, "disagree": 0}, "on_each_pair's_order": {"agree": 6, "disagree": 0}, "mean_difference": 45.7, "mean_absolute_difference_as_percent_of_the_mean_size": 10.0, "mean_absolute_difference_in_changes_between_members_as_percent_of_their_mean_size": 10.6}, "r²SCAN against r²SCAN+rVV10": {"on_each_member's_sign": {"agree": 2, "disagree": 0}, "on_each_pair's_order": {"agree": 1, "disagree": 0}, "mean_difference": 55.8, "mean_absolute_difference_as_percent_of_the_mean_size": 12.2, "mean_absolute_difference_in_changes_between_members_as_percent_of_their_mean_size": 1.0}}}, {"quantity": "the wurtzite phase's gap, in eV", "methods_and_checks": ["DFT, from structures that the learned potential PET-MAD proposed. Each semilocal functional has its own relaxations, and any other method is a single point on those of r²SCAN+rVV10. The gap counts a defect's level. The nearest checks against measurements follow. The HSE06 gap, against AlScN, AlBN, AlYN and ZnMgO films: 12% off on 13 values (mark 10%); the changes are 39% off; 7 of 8 go the right way. This missed our marks."], "members": [{"member": "Mg", "r²SCAN+rVV10": 2.1, "r²SCAN": 2.1, "PBEsol": 1.63, "LDA": 1.81, "HSE06": 2.9}, {"member": "Ca", "r²SCAN+rVV10": 1.67, "r²SCAN": 1.67, "PBEsol": 1.27, "LDA": 1.44, "HSE06": 2.46}, {"member": "Zn", "r²SCAN+rVV10": 1.68, "r²SCAN": 1.69, "PBEsol": 1.27, "LDA": 1.44, "HSE06": 2.54}, {"member": "Be", "r²SCAN+rVV10": 2.5, "r²SCAN": 2.5, "PBEsol": 2.04, "LDA": 2.2, "HSE06": 3.28}, {"member": "Sr", "note": "No value, as the wurtzite phase had 1 of its 24 columns turn over."}], "agreement": {"margin": 0.03, "all methods": {"on_each_member's_sign": {"agree": 4, "disagree": 0}, "on_each_pair's_order": {"agree": 5, "disagree": 0, "too_close_to_tell": 1}}, "r²SCAN against r²SCAN+rVV10": {"on_each_member's_sign": {"agree": 4, "disagree": 0}, "on_each_pair's_order": {"agree": 5, "disagree": 0, "too_close_to_tell": 1}, "mean_difference": 0.0025, "mean_absolute_difference_as_percent_of_the_mean_size": 0.1, "mean_absolute_difference_in_changes_between_members_as_percent_of_their_mean_size": 1.0}, "PBEsol against r²SCAN+rVV10": {"on_each_member's_sign": {"agree": 4, "disagree": 0}, "on_each_pair's_order": {"agree": 5, "disagree": 0, "too_close_to_tell": 1}, "mean_difference": -0.435, "mean_absolute_difference_as_percent_of_the_mean_size": 21.9, "mean_absolute_difference_in_changes_between_members_as_percent_of_their_mean_size": 8.9}, "LDA against r²SCAN+rVV10": {"on_each_member's_sign": {"agree": 4, "disagree": 0}, "on_each_pair's_order": {"agree": 5, "disagree": 0, "too_close_to_tell": 1}, "mean_difference": -0.265, "mean_absolute_difference_as_percent_of_the_mean_size": 13.3, "mean_absolute_difference_in_changes_between_members_as_percent_of_their_mean_size": 8.9}, "HSE06 against r²SCAN+rVV10": {"on_each_member's_sign": {"agree": 4, "disagree": 0}, "on_each_pair's_order": {"agree": 5, "disagree": 0, "too_close_to_tell": 1}, "mean_difference": 0.807, "mean_absolute_difference_as_percent_of_the_mean_size": 40.6, "mean_absolute_difference_in_changes_between_members_as_percent_of_their_mean_size": 8.6}}}, {"quantity": "the barrier to uniform reversal by the layered hexagonal structure, in meV per formula unit", "methods_and_checks": ["DFT, from structures that the learned potential PET-MAD proposed. Each semilocal functional has its own relaxations, and any other method is a single point on those of r²SCAN+rVV10. A barrier is its top over the starting state, so it leaves out the larger climb from any lower structure on the way. Barriers have no measured values. The nearest checks against measurements follow, for r²SCAN+rVV10. The steepest slope of a uniform reversal's energy against its polarisation, in stress-free cells, against alloy films' coercive fields: 4.0 times as large on 9 values (mark 50%). This missed our marks. In clamped AlScN it's 6 times. Films switch by nuclei and moving walls. That slope's relative changes, against those of coercive fields: the changes are 39% off; 12 of 14 go the right way. This met our marks."], "members": [{"member": "Mg", "r²SCAN+rVV10": 230.3, "r²SCAN": 240.9, "PBEsol": 214.7, "LDA": 218.7, "HSE06": 235.8}, {"member": "Ca", "r²SCAN+rVV10": 238.1, "r²SCAN": 249.2, "PBEsol": 217.1, "LDA": 218.4, "HSE06": 247.4}, {"member": "Zn", "r²SCAN+rVV10": 281.8, "r²SCAN": 290.1, "PBEsol": 265.5, "LDA": 274.8, "HSE06": 283.2}, {"member": "Be", "r²SCAN+rVV10": 295.5, "r²SCAN": 298.4, "PBEsol": 278.8, "LDA": 289.7, "HSE06": 292.3}, {"member": "Sr", "note": "No value, as the wurtzite phase had 1 of its 24 columns turn over."}], "agreement": {"margin": 2.0, "all methods": {"on_each_member's_sign": {"agree": 4, "disagree": 0}, "on_each_pair's_order": {"agree": 5, "disagree": 0, "too_close_to_tell": 1}}, "r²SCAN against r²SCAN+rVV10": {"on_each_member's_sign": {"agree": 4, "disagree": 0}, "on_each_pair's_order": {"agree": 6, "disagree": 0}, "mean_difference": 8.22, "mean_absolute_difference_as_percent_of_the_mean_size": 3.1, "mean_absolute_difference_in_changes_between_members_as_percent_of_their_mean_size": 11.2}, "PBEsol against r²SCAN+rVV10": {"on_each_member's_sign": {"agree": 4, "disagree": 0}, "on_each_pair's_order": {"agree": 6, "disagree": 0}, "mean_difference": -17.4, "mean_absolute_difference_as_percent_of_the_mean_size": 6.7, "mean_absolute_difference_in_changes_between_members_as_percent_of_their_mean_size": 6.9}, "LDA against r²SCAN+rVV10": {"on_each_member's_sign": {"agree": 4, "disagree": 0}, "on_each_pair's_order": {"agree": 5, "disagree": 0, "too_close_to_tell": 1}, "mean_difference": -11.0, "mean_absolute_difference_as_percent_of_the_mean_size": 4.2, "mean_absolute_difference_in_changes_between_members_as_percent_of_their_mean_size": 19.3}, "HSE06 against r²SCAN+rVV10": {"on_each_member's_sign": {"agree": 4, "disagree": 0}, "on_each_pair's_order": {"agree": 6, "disagree": 0}, "mean_difference": 3.25, "mean_absolute_difference_as_percent_of_the_mean_size": 1.9, "mean_absolute_difference_in_changes_between_members_as_percent_of_their_mean_size": 17.4}}}, {"quantity": "the barrier on the lowest free path found, in meV per formula unit", "methods_and_checks": ["DFT, from structures that the learned potential PET-MAD proposed. Each semilocal functional has its own relaxations, and any other method is a single point on those of r²SCAN+rVV10. A barrier is its top over the starting state, so it leaves out the larger climb from any lower structure on the way. On a free path the rows of atoms needn't reverse in step, so its barrier depends on the cell's size. The main method is r²SCAN+rVV10. The other methods have only the saddle that is highest in the main one. Barriers have no measured values. The nearest checks against measurements follow, for r²SCAN+rVV10. The steepest slope of a uniform reversal's energy against its polarisation, in stress-free cells, against alloy films' coercive fields: 4.0 times as large on 9 values (mark 50%). This missed our marks. In clamped AlScN it's 6 times. Films switch by nuclei and moving walls. That slope's relative changes, against those of coercive fields: the changes are 39% off; 12 of 14 go the right way. This met our marks."], "members": [{"member": "Mg", "r²SCAN+rVV10": 88.6, "r²SCAN": 84.0, "PBEsol": 82.4, "LDA": 87.9, "HSE06": 80.6}, {"member": "Ca", "r²SCAN+rVV10": 73.0, "r²SCAN": 66.5, "PBEsol": 69.5, "LDA": 76.7, "HSE06": 62.5}, {"member": "Zn", "r²SCAN+rVV10": 87.3, "r²SCAN": 81.5, "PBEsol": 81.4, "LDA": 87.9, "HSE06": 77.0}, {"member": "Be", "r²SCAN+rVV10": 73.7, "r²SCAN": 68.4, "PBEsol": 70.4, "LDA": 74.7, "HSE06": 63.3}, {"member": "Sr", "note": "No value, as the wurtzite phase had 1 of its 24 columns turn over."}], "agreement": {"margin": 2.0, "all methods": {"on_each_member's_sign": {"agree": 4, "disagree": 0}, "on_each_pair's_order": {"agree": 4, "disagree": 0, "too_close_to_tell": 2}}, "r²SCAN against r²SCAN+rVV10": {"on_each_member's_sign": {"agree": 4, "disagree": 0}, "on_each_pair's_order": {"agree": 4, "disagree": 0, "too_close_to_tell": 2}, "mean_difference": -5.55, "mean_absolute_difference_as_percent_of_the_mean_size": 6.9, "mean_absolute_difference_in_changes_between_members_as_percent_of_their_mean_size": 10.3}, "PBEsol against r²SCAN+rVV10": {"on_each_member's_sign": {"agree": 4, "disagree": 0}, "on_each_pair's_order": {"agree": 4, "disagree": 0, "too_close_to_tell": 2}, "mean_difference": -4.72, "mean_absolute_difference_as_percent_of_the_mean_size": 5.9, "mean_absolute_difference_in_changes_between_members_as_percent_of_their_mean_size": 18.4}, "LDA against r²SCAN+rVV10": {"on_each_member's_sign": {"agree": 4, "disagree": 0}, "on_each_pair's_order": {"agree": 4, "disagree": 0, "too_close_to_tell": 2}, "mean_difference": 1.15, "mean_absolute_difference_as_percent_of_the_mean_size": 1.9, "mean_absolute_difference_in_changes_between_members_as_percent_of_their_mean_size": 22.5}, "HSE06 against r²SCAN+rVV10": {"on_each_member's_sign": {"agree": 4, "disagree": 0}, "on_each_pair's_order": {"agree": 4, "disagree": 0, "too_close_to_tell": 2}, "mean_difference": -9.8, "mean_absolute_difference_as_percent_of_the_mean_size": 12.2, "mean_absolute_difference_in_changes_between_members_as_percent_of_their_mean_size": 12.6}}}, {"quantity": "the polarisation that reverses by the layered hexagonal structure, in μC/cm²", "methods_and_checks": ["DFT, from structures that the learned potential PET-MAD proposed. Each semilocal functional has its own relaxations, and any other method is a single point on those of r²SCAN+rVV10. The nearest checks against measurements follow, for r²SCAN+rVV10. The polarisation, against the remanent one of AlScN, AlBN, AlYN, AlGdN, GaScN and ZnMgO films: 7% off on 15 values (mark 10%); the changes are 37% off; 6 of 6 go the right way. This met our marks."], "members": [{"member": "Mg", "r²SCAN+rVV10": 120.7, "r²SCAN": 120.5, "PBEsol": 120.6, "LDA": 122.7}, {"member": "Ca", "r²SCAN+rVV10": 114.4, "r²SCAN": 114.2, "PBEsol": 114.5, "LDA": 116.4}, {"member": "Zn", "r²SCAN+rVV10": 123.2, "r²SCAN": 122.9, "PBEsol": 123.2, "LDA": 125.6}, {"member": "Be", "r²SCAN+rVV10": 125.0, "r²SCAN": 124.8, "PBEsol": 124.8, "LDA": 127.0}, {"member": "Sr", "note": "No value, as the wurtzite phase had 1 of its 24 columns turn over."}], "agreement": {"margin": 0.3, "all methods": {"on_each_member's_sign": {"agree": 4, "disagree": 0}, "on_each_pair's_order": {"agree": 6, "disagree": 0}}, "r²SCAN against r²SCAN+rVV10": {"on_each_member's_sign": {"agree": 4, "disagree": 0}, "on_each_pair's_order": {"agree": 6, "disagree": 0}, "mean_difference": -0.225, "mean_absolute_difference_as_percent_of_the_mean_size": 0.2, "mean_absolute_difference_in_changes_between_members_as_percent_of_their_mean_size": 0.9}, "PBEsol against r²SCAN+rVV10": {"on_each_member's_sign": {"agree": 4, "disagree": 0}, "on_each_pair's_order": {"agree": 6, "disagree": 0}, "mean_difference": -0.05, "mean_absolute_difference_as_percent_of_the_mean_size": 0.1, "mean_absolute_difference_in_changes_between_members_as_percent_of_their_mean_size": 2.9}, "LDA against r²SCAN+rVV10": {"on_each_member's_sign": {"agree": 4, "disagree": 0}, "on_each_pair's_order": {"agree": 6, "disagree": 0}, "mean_difference": 2.1, "mean_absolute_difference_as_percent_of_the_mean_size": 1.7, "mean_absolute_difference_in_changes_between_members_as_percent_of_their_mean_size": 3.5}}}]}